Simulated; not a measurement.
{"formula": "ZnInON", "space_group": "Pmc2_1", "property": "Bader charges", "method": {"name": "r²SCAN, with Bader's analysis of the density", "program": "our DFT code", "known_error": "In our tests on over 100 crystals, our DFT code's and VASP's mean charges of an element differed by 0.01 e in the median, and by about 0.3 e at most, in perchlorates, where our DFT code's match a calculation with all the electrons."}, "notes": ["A Bader charge is not an oxidation state: in a salt it's usually smaller, and in an alloy it also counts how the atoms share the space.", "Our own script averages the atoms' charges, and gives any maximum of the density on a bond between two like atoms of a non-metal or metalloid to those atoms.", "The remaining notes are on the crystal's structure and ground state.", "The gap of an oxide of Zn, Cd, In or tetravalent Sn in r²SCAN is often half the real one."], "structure": {"cell": {"a": 3.48, "b": 5.803, "c": 5.474}, "sites": [["Zn", "2a", 0, 0.1532, 0], ["In", "2b", 0.5, 0.3176, 0.4899], ["O", "2b", 0.5, 0.3267, 0.8824], ["N", "2a", 0, 0.1616, 0.3601]], "relaxed_in": "r²SCAN", "starting_structure": "a calculated one from the Open Quantum Materials Database"}, "values": {"mean_charges_e": {"Zn": 1.16, "In": 1.66, "O": -1.3, "N": -1.52}, "mean_basin_volumes_Å3": {"Zn": 11.3, "In": 15.0, "O": 14.1, "N": 14.8}}, "ground_state": {"method": "r²SCAN", "program": "our DFT code", "energy_above_hull_meV_per_atom": 58, "magnetic_order": "none"}, "run_times": {"this_property": ["Our DFT code, r²SCAN single point with Bader charges (8 atoms, 350 k-points): 19 s on 4 vCPUs (AMD EPYC)."]}}